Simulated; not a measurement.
{"formula": "LiGdSeS", "space_group": "R3m", "property": "band gap", "method": {"name": "HSE06, without phonons or spin–orbit coupling", "program": "dft", "known_error": "In our tests on 150 semiconductors to which it gave 1 to 4 eV, HSE06 missed the measured gap by 0.3 eV on average, and was up to about 1 eV too narrow in ionic ones."}, "notes": ["Whether the gap is direct is judged in the zone of the magnetic cell, which is 4 times as large as the crystal's primitive cell and folds its bands.", "HSE06 with spin–orbit coupling isn't set up here for magnets.", "The remaining notes are on the crystal's structure and ground state.", "r²SCAN can choose the wrong magnetic order, or give one to a crystal that really has none."], "values": {"band_gap_eV": 2.62, "gap_type": "indirect, but nearly direct", "least_direct_gap_eV": 2.64, "band_gap_with_spin_orbit_eV": null}, "structure": {"cell": {"a": 4.033, "c": 19.005}, "sites": [["Li", "3a", 0, 0, 0], ["Gd", "3a", 0, 0, 0.4962], ["Se", "3a", 0, 0, 0.2525], ["S", "3a", 0, 0, 0.7513]], "relaxed_in": "r²SCAN", "starting_structure": "a calculated one from the Open Quantum Materials Database"}, "ground_state": {"method": "r²SCAN", "program": "dft", "energy_above_hull_meV_per_atom": 4, "band_gap_eV": 2.2, "magnetic_order": "antiferromagnetic"}, "run_times": {"this_property": ["HSE06 single point with band energies (16 atoms, 3×3×3 k-mesh, bands at 5 k-points, spin-polarised): 2.8 min on 16 vCPUs (Intel Xeon).", "PBEsol+U single point (16 atoms, 9 k-points, spin-polarised): 17 s on 4 vCPUs (Intel Xeon).", "HSE06 single point (16 atoms, 3×3×3 k-mesh, spin-polarised): 53 s on 16 vCPUs (Intel Xeon).", "Together these used 60 vCPU-minutes."]}}